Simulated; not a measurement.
{"formula": "Ta4C3", "space_group": "R3m", "property": "orbital make-up of the electronic states", "method": {"name": "r²SCAN, with Löwdin's projections of the states", "program": "our DFT code", "known_error": "In our tests on 61 crystals, our DFT code and VASP agreed within 0.05 eV on a centre and 1 point on a share nine times in ten, but another choice of orbitals often changes a share by 10 to 60% of itself, and typically moves a centre by 0.1 eV, or by 0.3 for an early metal's d and 0.7 for a metal's p."}, "notes": ["Our DFT code projects the states on free atoms' orbitals, made orthogonal by Löwdin's method, and our own script averages over energy, so counts and shares are approximate.", "A shell's centre is the mean energy of the middle 80% of its filled states, over all its element's atoms, and its marks are the means around their 10% and 90% points. Its count includes its share of the bonds, so a formally empty shell has one too.", "Energies are from the Fermi level, and states are counted down to −17 eV. A shell may have gaps between its marks, so its centre is a mean and needn't be a level. Weight in a distant band can pull a mark far out, and the centre too.", "Densities of states are of both spins, and are converged to about 5%, except beside narrow peaks and in dips. Those at the Fermi level are averaged over about 0.1 eV, so beside a steep edge they take in its tail.", "The rest of the states lies in shells that aren't named, such as most elements' outer s, or in no orbital, as between the atoms. Most metals' empty p shells aren't projected on, so their neighbours' counts and shares take in part of that weight.", "These states are calculated without spin–orbit coupling, which would split Ta 5d."], "caution": "The crystal's structure or ground state is in some doubt; see the notes after the results.", "values": {"filled_shells": {"Ta 5d": {"electrons_per_atom": 3.8, "centre_eV": -3.92, "lower_mark_eV": null, "upper_mark_eV": -0.8}, "C 2p": {"electrons_per_atom": 3.3, "centre_eV": -4.86, "lower_mark_eV": -7.0, "upper_mark_eV": -2.1}}, "states_at_the_fermi_level_per_eV_per_atom": 0.19, "mean_states_per_eV_per_atom_in_ranges_from_the_fermi_level": {"−1.5 to 0 eV": 0.39, "−0.3 to 0 eV": 0.2, "0 to 0.3 eV": 0.21, "0 to 1.5 eV": 0.34}, "shares_at_the_fermi_level_percent": {"Ta 5d": 81, "C 2p": 15, "the rest": 4}, "states_at_the_fermi_level_per_eV_per_atom_of_its_element": {"Ta 5d": 0.27, "C 2p": 0.065}}, "structure": {"cell": {"a": 3.119, "c": 30.643}, "sites": [["Ta", "3a", 0, 0, 0], ["Ta", "3a", 0, 0, 0.1637], ["Ta", "3a", 0, 0, 0.4147], ["Ta", "3a", 0, 0, 0.5847], ["C", "3a", 0, 0, 0.2926], ["C", "3a", 0, 0, 0.786], ["C", "3a", 0, 0, 0.875]], "relaxed_in": "r²SCAN", "starting_structure": "a calculated one from the Materials Project"}, "ground_state": {"method": "r²SCAN", "program": "our DFT code", "energy_above_hull_meV_per_atom": 59, "magnetic_order": "none"}, "notes_on_the_results": {"notes": ["Part of Ta 5d lies far down, among the s bands, which pull its lower mark down to −9.6 eV, so that isn't given as a value.", "Within 1.5 eV of the Fermi level the density of states, per eV and atom and averaged over about 0.1 eV, is highest (0.64) at −0.55 eV. It stays above half of that from −1.43 to −0.33 eV. Within 1.5 eV of the Fermi level it is lowest (0.17) at −0.05 eV.", "The remaining notes are on the crystal's structure and ground state.", "The crystal lies 59 meV per atom above another structure of this formula, one from our own calculations in space group R-3m."]}, "run_times": {"this_property": ["Our DFT code, r²SCAN single point with density of states (7 atoms, 13×13×13 k-mesh, 24×24×24 k-mesh for the density of states): 41 s on 16 vCPUs (AMD EPYC)."]}}